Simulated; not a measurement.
{"formula": "Sr2MnSbO6", "space_group": "I4/m", "property": "magnetic ground state among collinear orders", "method": {"name": "r²SCAN+U (U = 1.7 eV on Mn)", "program": "dft", "known_error": "On oxides and halides with a U in our tests, it told rightly whether a magnet has a net moment or is an antiferromagnet in 158 of 184, missed measured ordered moments by 0.3 μB on average, and gave an order to 10 of 11 that really have none. Its competing phases and elements may have used one too. Put on one zero, their energies agreed within 0.13 meV per atom in nine of ten, but about one magnetic run in fifty ended in another state."}, "notes": ["The moments are spins alone, and a site's is that within a sphere whose radius is about 0.4 of its atom's shortest bond.", "The values with spin–orbit coupling rest on a further run, with no atom moved and the spins started along c. All the others leave it out.", "In our tests on oxides, the gap in r²SCAN with a U missed measured ones by 0.5 eV on average, and was about as often too wide as too narrow."], "caution": "Some of these results are doubtful; see the notes after them.", "structure": {"cell": {"a": 5.459, "c": 8.385}, "sites": [["Sr", "4d", 0, 0.5, 0.25], ["Mn", "2a", 0, 0, 0], ["Sb", "2b", 0, 0, 0.5], ["O", "4e", 0, 0, 0.2665], ["O", "8h", 0.1999, 0.2915, 0]], "relaxed_in": "r²SCAN+U (U = 1.7 eV on Mn)", "starting_structure": "a calculated one from the Materials Project"}, "values": {"magnetic_order": "ferromagnetic", "kind_of_order_is_decided_in_this_method": true, "net_moment_μB_per_formula_unit": 4.0, "magnetisation_T": 0.37, "site_moments_μB": {"Mn": 3.34}, "with_spin_orbit": {"sizes_of_spin_moments_μB": {"Mn": 3.34}, "net_spin_moment_μB_per_formula_unit": 4.0}, "without_it_on_the_same_k_points": {"sizes_of_spin_moments_μB": {"Mn": 3.34}, "net_spin_moment_μB_per_formula_unit": 4.0}, "list_of_orders": [{"order": "parallel spins", "energy_meV_per_magnetic_atom": 0}, {"order": "spins opposed in 1/4 of the Mn–Mn pairs at 5.46 Å and 1/4 at 5.70 Å", "energy_meV_per_magnetic_atom": 4.0}, {"order": "spins opposed in half of the Mn–Mn pairs at 5.46 Å and half at 5.70 Å", "energy_meV_per_magnetic_atom": 8.4}, {"order": "spins opposed in all of the Mn–Mn pairs at 5.46 Å and half at 5.70 Å", "energy_meV_per_magnetic_atom": 11.0}]}, "ground_state": {"method": "r²SCAN+U", "program": "dft", "energy_above_hull_meV_per_atom": 0}, "notes_on_the_results": {"notes": ["By their coarse meshes of k-points, the list's energies can be several meV off.", "This is the lowest state found from five collinear starts. The list's distances and energies, per Mn, are from rougher runs with fewer k-points, on the structure relaxed from parallel spins. With the full k-points, and relaxed only where that promised a gain, the best other state of short period lies 8.4 meV per Mn higher. An order that turns over less often, as with two layers up and two down, lies closer to parallel spins, at +4.0 meV per Mn with the full k-points, but isn't counted as the best other state. The gap depends on the magnetic order: on the k-points of the final runs in r²SCAN+U, an order with opposed spins at +8.4 meV per Mn has a gap about 0.5 eV wider than the given order's. The list leaves out further states, from +11.4 up.", "The electrons with a U may settle in several states, and this is the lowest that a search found in this cell."]}}